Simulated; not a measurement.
{"material": "amorphous SiO₂/largely crystalline HfO₂ with an oxide layer of 50% Gd and 50% Sm", "family": "dipole layers between amorphous silica and largely crystalline hafnia", "design": {"dopant": "Sm", "codopant": "Gd", "share": 50}, "added_cations_1e14_per_cm2": {"Gd": 3.63, "Sm": 3.63}, "method": "Learned potentials made this structure. NEP89 quenched the two films, and PET-MAD relaxed them, and then, with every mass set to 25 u, melted the middle of the stack at 5000 K, held it at 3200 K for 4.5 ps, cooled it to 1400 K in 9 ps and then to 100 K, and relaxed it. r²SCAN in VASP at 420 eV (PAW, Γ point, dipole correction) then relaxed it for up to 12 steps, towards 0.12 eV/Å. Atoms tagged 0 stayed where the potentials put them, and those tagged 2 moved as one body. A threshold shift is the vacuum step of a blank, which is the same stack with a layer of HfO₂, less this stack's. The learned potential is poor for open 4f shells, so it melted Y in place of Gd, and only the DFT relaxation tells the two apart. There Gd is trivalent, with its 4f electrons held in the core, so their levels are left out of the gap. The learned potential is poor for open 4f shells, so it melted Y in place of Sm, and only the DFT relaxation tells the two apart. There Sm is trivalent, with its 4f electrons held in the core, so their levels are left out of the gap. Our DFT code has no PAW file of Eu, Gd or Yb with 4f in the core, so VASP calculated these cells. The undoped ones are our DFT code's.", "check_against_measurements": "This method missed its check: for six elements, differences between mean shifts were 0.32 V off, where 0.25 was allowed and predicting no change gives 0.44. That supports a large change's direction, and not its size. The other quantities are unchecked. Measured with Gd alone, in other stacks: about −0.35 V from a cap of unknown dose, though +0.11 V without the gate's silicon overlayer (Caraveo-Frescas et al., Applied Physics Letters, 2012). No measured shift was compared for Sm.", "limits": "There is no silicon channel, gate metal or fixed charge, and the layer was put at the interface by hand. The potentials have no explicit long-range electrostatics. PET-MAD's energies favour large dipoles more than r²SCAN's do, so it probably exaggerates differences between layers. The slab's free faces can set its gap. The melt's height is fixed by an assumed volume for each oxide, which the added thickness mostly repeats.", "note": "This is one small glass. Its step scatters from glass to glass by 0.6 to 1.2 V, depending on the layer, so only the mean of many is a prediction. A state's shares are of its weight inside VASP's PAW spheres, and another division would give other shares.", "caution": "Some of these results are doubtful; see the notes after them.", "zero_of_the_shifts": "The blank only adds HfO₂ to HfO₂, which should shift nothing, yet its vacuum step lies 0.26 ± 0.05 V from that of the stack with no layer, for an unknown cause. So the zero of these shifts is unsure by about that much, and those from the blank were mostly more negative than the measured ones.", "threshold_shift_of_all_cells_V": {"mean": -0.564, "standard_error": 0.083, "cells": 127, "mean_from_the_stack_with_no_layer": -0.296}, "r2SCAN": {"vacuum_step_hafnia_less_silica_eV": -1.623, "slab_gap_eV": 3.191, "highest_filled_state_shares": {"O": 0.97, "Si": 0.01, "Hf": 0.0, "Sm": 0.0, "Gd": 0.02}, "lowest_empty_state_shares": {"O": 0.17, "Si": 0.0, "Hf": 0.82, "Sm": 0.0, "Gd": 0.0}, "threshold_shift_V": 0.478, "largest_force_left_eV_per_angstrom": 0.629, "dopants": {"Gd": {"effective_coordination_number": 4.95, "oxygen_bond_angstrom": 2.265, "share_of_its_oxygens_on_Si": 0.5, "share_of_its_oxygens_on_Hf": 0.5}, "Sm": {"effective_coordination_number": 5.68, "oxygen_bond_angstrom": 2.361, "share_of_its_oxygens_on_Si": 0.37, "share_of_its_oxygens_on_Hf": 0.63}}, "Si_O_Si_bridges": 41, "oxygens_on_one_Si": 13, "O_O_bonds": 0}, "structure_from_the_learned_potentials": {"cell_angstrom": [10.5, 10.5, 29.0], "elements": "O O O O O O O O O Si O O Si Si O Si Si Si O O O O O O O Si O O O O O Si O O O O O O O O O O Si Si Si O Si O O O Si O O O Si Si O O Si Si Si O Si O Si Si O O Si O Si Si O Hf O O Hf Hf Hf O O Hf Hf O O O O Hf O O O O Hf Hf Hf Hf Hf O O O O Hf Hf O O O Hf O Hf O O O Hf Hf O O Hf O O Hf O Hf O O O Hf Hf O O O O O O Hf O O O O O O O O O O Sm Gd Gd O Sm O O Gd Gd O O Sm O O O O O O Sm O", "tags": "01101110110101000101001000100111001000011100110111111101000100000100111121112212122111121122111111222112222212221121222222121221111122122212111111111111111111111111", "positions_angstrom": [[2.528, 2.356, 7.661], [6.203, 0.099, 12.08], [8.673, 6.273, 12.033], [9.384, 2.866, 5.388], [1.221, 5.526, 12.47], [3.221, 7.25, 12.938], [10.375, 9.139, 10.695], [5.701, 1.542, 8.047], [4.026, 1.722, 9.988], [2.907, 7.568, 9.627], [9.777, 0.232, 5.658], [4.669, 6.798, 9.022], [1.121, 2.605, 8.435], [0.205, 9.741, 12.205], [4.651, 5.591, 5.119], [5.046, 5.304, 8.273], [5.757, 1.38, 6.434], [9.393, 10.018, 9.722], [10.267, 6.33, 7.474], [10.214, 2.794, 12.318], [6.161, 8.542, 7.776], [0.676, 4.146, 8.279], [6.657, 6.16, 14.07], [8.3, 8.687, 6.107], [2.06, 7.514, 8.259], [2.782, 2.344, 6.043], [1.182, 0.593, 11.842], [6.246, 7.569, 5.333], [6.214, 5.723, 7.241], [2.67, 6.289, 10.532], [9.453, 10.383, 12.954], [7.856, 5.626, 10.664], [2.756, 3.814, 5.355], [6.211, 10.37, 5.959], [9.616, 1.061, 10.214], [10.495, 1.789, 7.594], [9.468, 9.701, 8.113], [2.093, 6.323, 5.95], [4.251, 1.66, 5.821], [7.904, 9.623, 10.194], [1.248, 2.394, 10.023], [7.232, 6.81, 9.675], [6.706, 8.83, 6.279], [8.045, 3.649, 5.975], [6.822, 9.332, 11.338], [6.584, 2.099, 10.451], [3.29, 5.213, 5.937], [6.763, 4.8, 11.435], [7.941, 1.143, 15.874], [3.043, 8.997, 10.238], [6.278, 1.738, 12.008], [5.405, 4.007, 9.12], [7.175, 8.302, 12.506], [5.623, 8.73, 10.418], [1.117, 7.121, 6.988], [0.243, 1.812, 11.149], [1.428, 1.684, 5.394], [7.371, 4.934, 5.147], [9.78, 4.975, 8.24], [2.73, 5.91, 12.145], [6.162, 5.963, 5.636], [6.855, 2.518, 5.998], [9.676, 9.382, 6.542], [8.59, 4.231, 7.415], [10.389, 1.69, 5.962], [6.038, 7.781, 9.19], [3.717, 4.89, 7.468], [0.492, 8.458, 6.297], [7.786, 7.017, 13.22], [9.124, 5.118, 9.741], [5.348, 2.362, 9.409], [2.545, 8.506, 13.687], [3.58, 9.046, 23.881], [5.741, 1.952, 19.813], [7.782, 9.479, 17.958], [4.537, 0.146, 16.697], [1.831, 2.646, 23.451], [1.831, 7.895, 23.449], [5.47, 5.67, 18.997], [7.083, 6.605, 23.817], [7.22, 5.78, 19.901], [3.58, 5.231, 22.35], [5.331, 7.894, 23.449], [8.858, 6.708, 17.177], [8.788, 3.949, 15.278], [7.282, 3.044, 20.26], [10.255, 9.5, 16.313], [0.084, 10.481, 22.35], [10.343, 4.918, 20.268], [3.286, 9.837, 20.164], [0.079, 3.796, 23.874], [5.33, 9.361, 22.061], [10.473, 4.137, 16.536], [9.209, 2.927, 19.89], [7.299, 6.962, 15.96], [10.354, 0.732, 17.036], [9.116, 6.22, 19.147], [6.988, 0.174, 20.291], [0.082, 6.607, 23.817], [3.582, 1.356, 23.823], [1.832, 4.11, 22.059], [6.635, 10.446, 16.74], [1.95, 0.914, 19.689], [8.833, 9.365, 22.057], [1.833, 1.383, 21.869], [8.834, 6.636, 21.863], [8.831, 2.644, 23.444], [0.082, 9.048, 23.875], [1.692, 4.458, 19.216], [7.078, 3.794, 23.87], [5.328, 1.382, 21.863], [7.082, 1.355, 23.814], [8.744, 9.876, 19.632], [2.969, 7.867, 19.796], [5.331, 6.633, 21.866], [9.193, 1.234, 18.679], [5.329, 2.644, 23.444], [8.83, 4.113, 22.056], [8.836, 1.385, 21.861], [0.08, 5.23, 22.349], [1.834, 6.632, 21.866], [7.081, 10.478, 22.348], [0.189, 10.421, 20.27], [3.581, 3.797, 23.877], [2.012, 3.678, 17.428], [7.08, 5.23, 22.349], [3.581, 10.479, 22.355], [0.824, 2.681, 19.73], [0.555, 5.703, 18.065], [6.092, 8.524, 16.023], [5.251, 3.76, 18.575], [3.354, 5.546, 19.962], [1.834, 9.359, 22.057], [8.832, 7.897, 23.445], [3.397, 9.828, 13.478], [3.581, 6.605, 23.821], [0.081, 1.355, 23.821], [5.328, 4.111, 22.055], [2.075, 8.072, 18.141], [7.082, 9.046, 23.874], [9.524, 8.034, 19.546], [1.713, 0.722, 17.742], [8.801, 7.262, 14.46], [0.17, 2.204, 15.753], [5.53, 4.138, 13.338], [3.889, 8.655, 16.734], [10.05, 4.948, 13.362], [1.02, 8.677, 13.077], [9.046, 1.703, 14.049], [4.821, 2.14, 12.547], [0.524, 5.504, 15.29], [0.484, 7.483, 16.437], [3.534, 0.325, 11.523], [3.779, 4.784, 12.488], [6.266, 5.712, 17.125], [3.898, 2.301, 17.089], [6.231, 1.553, 17.923], [3.669, 1.981, 19.454], [9.01, 3.926, 18.133], [4.606, 7.567, 18.719], [5.253, 3.257, 15.608], [2.377, 8.11, 15.283], [7.053, 3.381, 16.743], [7.308, 2.434, 13.032]]}, "structure_after_r2SCAN": {"cell_angstrom": [10.5, 10.5, 29.0], "elements": "O O O O O O O O O Si O O Si Si O Si Si Si O O O O O O O Si O O O O O Si O O O O O O O O O O Si Si Si O Si O O O Si O O O Si Si O O Si Si Si O Si O Si Si O O Si O Si Si O Hf O O Hf Hf Hf O O Hf Hf O O O O Hf O O O O Hf Hf Hf Hf Hf O O O O Hf Hf O O O Hf O Hf O O O Hf Hf O O Hf O O Hf O Hf O O O Hf Hf O O O O O O Hf O O O O O O O O O O Sm Gd Gd O Sm O O Gd Gd O O Sm O O O O O O Sm O", "tags": "01101110110101000101001000100111001000011100110111111101000100000100111121112212122111121122111111222112222212221121222222121221111122122212111111111111111111111111", "positions_angstrom": [[2.528, 2.356, 7.661], [7.09, 0.14, 12.253], [8.667, 6.166, 12.023], [9.384, 2.866, 5.388], [1.109, 5.523, 12.237], [3.463, 6.766, 12.748], [10.718, 8.958, 10.474], [5.701, 1.542, 8.047], [4.043, 1.738, 10.011], [2.978, 7.361, 9.578], [9.777, 0.232, 5.658], [4.685, 6.844, 9.035], [1.121, 2.605, 8.435], [0.521, 9.442, 12.028], [4.651, 5.591, 5.119], [5.046, 5.304, 8.273], [5.757, 1.38, 6.434], [9.567, 9.833, 9.714], [10.267, 6.33, 7.474], [10.418, 2.565, 12.292], [6.161, 8.542, 7.776], [0.676, 4.146, 8.279], [6.853, 5.912, 14.191], [8.3, 8.687, 6.107], [2.06, 7.514, 8.259], [2.782, 2.344, 6.043], [1.405, 0.39, 11.743], [6.246, 7.569, 5.333], [6.214, 5.723, 7.241], [2.748, 5.97, 10.335], [9.732, 9.923, 12.81], [7.812, 5.649, 10.636], [2.756, 3.814, 5.355], [6.211, 10.37, 5.959], [9.736, 0.861, 10.268], [10.495, 1.789, 7.594], [9.468, 9.701, 8.113], [2.093, 6.323, 5.95], [4.251, 1.66, 5.821], [8.19, 9.233, 10.269], [1.308, 2.322, 9.989], [7.179, 6.861, 9.698], [6.706, 8.83, 6.279], [8.045, 3.649, 5.975], [7.105, 9.23, 11.447], [6.649, 2.026, 10.377], [3.29, 5.213, 5.937], [6.644, 4.849, 11.335], [8.03, 0.674, 15.656], [3.175, 8.74, 10.286], [6.555, 1.694, 11.965], [5.415, 3.996, 9.103], [7.096, 8.086, 12.576], [5.769, 8.965, 10.47], [1.117, 7.121, 6.988], [0.425, 1.608, 11.118], [1.428, 1.684, 5.394], [7.371, 4.934, 5.147], [9.78, 4.975, 8.24], [2.674, 5.545, 11.944], [6.162, 5.963, 5.636], [6.855, 2.518, 5.998], [9.676, 9.382, 6.542], [8.59, 4.231, 7.415], [10.389, 1.69, 5.962], [6.035, 7.896, 9.245], [3.717, 4.89, 7.468], [0.492, 8.458, 6.297], [7.849, 6.861, 13.28], [9.081, 5.139, 9.717], [5.362, 2.354, 9.406], [2.88, 8.097, 13.485], [3.941, 8.382, 23.468], [5.918, 1.592, 19.504], [7.898, 8.545, 17.501], [4.739, -0.272, 16.481], [2.192, 1.981, 23.038], [2.193, 7.23, 23.036], [5.733, 5.265, 18.901], [7.444, 5.941, 23.405], [7.561, 5.127, 19.682], [3.941, 4.566, 21.938], [5.692, 7.229, 23.037], [9.169, 5.964, 16.978], [9.048, 3.497, 15.097], [7.592, 2.412, 20.015], [10.407, 9.014, 16.226], [0.446, 9.816, 21.937], [10.726, 4.266, 19.946], [3.642, 9.356, 19.823], [0.44, 3.132, 23.462], [5.691, 8.696, 21.649], [10.709, 3.686, 16.278], [9.485, 2.208, 19.573], [7.549, 6.835, 16.053], [10.723, 0.284, 16.733], [9.454, 5.551, 18.925], [7.396, -0.547, 19.899], [0.443, 5.942, 23.404], [3.944, 0.692, 23.411], [2.193, 3.445, 21.646], [6.79, 9.968, 16.534], [2.258, 0.33, 19.334], [9.195, 8.7, 21.645], [2.194, 0.719, 21.456], [9.196, 5.971, 21.45], [9.192, 1.979, 23.031], [0.443, 8.383, 23.462], [2.017, 3.789, 18.943], [7.44, 3.13, 23.458], [5.689, 0.717, 21.45], [7.444, 0.69, 23.402], [9.036, 9.173, 19.106], [3.123, 7.359, 19.63], [5.692, 5.968, 21.453], [9.421, 0.567, 18.283], [5.691, 1.98, 23.032], [9.192, 3.448, 21.643], [9.198, 0.72, 21.449], [0.442, 4.565, 21.936], [2.195, 5.967, 21.453], [7.443, 9.814, 21.936], [0.515, 9.797, 19.858], [3.942, 3.133, 23.464], [2.17, 3.097, 17.112], [7.441, 4.565, 21.936], [3.942, 9.815, 21.942], [1.062, 2.014, 19.382], [0.905, 5.123, 17.831], [6.112, 8.206, 15.692], [5.586, 3.358, 18.427], [3.663, 4.91, 19.674], [2.195, 8.694, 21.644], [9.194, 7.232, 23.033], [3.816, 9.38, 13.317], [3.942, 5.94, 23.408], [0.443, 0.691, 23.408], [5.69, 3.446, 21.642], [2.247, 7.591, 17.996], [7.443, 8.381, 23.462], [9.915, 7.391, 19.152], [2.085, 0.157, 17.368], [8.93, 7.127, 14.468], [0.375, 1.738, 15.433], [5.46, 4.076, 13.234], [4.057, 8.225, 16.59], [10.04, 4.651, 13.193], [1.409, 8.404, 12.828], [9.082, 1.324, 13.835], [5.053, 1.792, 12.529], [0.75, 5.063, 15.041], [0.711, 6.977, 16.278], [3.697, 0.113, 11.416], [3.463, 4.218, 12.33], [6.463, 5.468, 17.047], [4.035, 1.84, 16.698], [6.434, 1.096, 17.705], [3.815, 1.654, 19.15], [9.328, 3.339, 17.923], [4.781, 7.101, 18.622], [5.387, 3.023, 15.383], [2.588, 7.701, 15.067], [7.257, 3.053, 16.526], [7.488, 2.653, 12.886]]}, "notes_on_the_results": {"known_limit": "Where our DFT code holds a lanthanide's 4f shell in the core, it uses pslibrary's PAW files with an added f projector. That projector was set by agreement with VASP, so a repeat in VASP isn't wholly independent. "}, "run_times": ["melt and quench of 2 cells with the learned potential PET-MAD, 64 runs (164 atoms): 3,923 to 6,856 s each on 4 vCPUs (AMD EPYC).", "r²SCAN relaxation in VASP, 127 runs (164 atoms): 1,276 to 7,498 s each on 16 vCPUs (AMD EPYC, Intel Xeon).", "HSE06 single point in VASP, 4 runs (164 atoms): 1,474 to 2,266 s each on 16 vCPUs (AMD EPYC)."]}